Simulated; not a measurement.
{"material": "amorphous Ta₈₂Zr₁₈ oxide", "nominal_atomic_percent": {"O": 70.67, "Ta": 24.05, "Zr": 5.28}, "how_its_cells_were_made": "The learned potential PET-MAD-S 1.6 cooled 6 melts of about 100 atoms (starting temperature 4200 to 4500 K) at 92 to 99 K/ps, with its pressure corrected to DFT's, to 45% of their starting temperature, and then to 300 K in a few ps. VASP, in r²SCAN+rVV10 without spin, then relaxed each glass's atoms and volume at 0 K. Springs kept the hot anions from pairing. So fast a quench leaves more disorder than a real glass has, and the composition may really crystallise or unmix.", "cell": "Number 5 of 6. One cell's values scatter about the glass's.", "atoms_in_the_cell": {"O": 70, "Ta": 24, "Zr": 5}, "structure": {"method": "A learned potential's quench, last relaxed in r²SCAN+rVV10 by our DFT code.", "cubic_cell_side_angstrom": 10.95, "positions_angstrom": {"O": [[10.73, 9.83, 0.13], [8.51, 0.1, 0.32], [0.86, 2.18, 1.93], [2.7, 3.27, 6.33], [6.19, 6.93, 5.84], [5.3, 7.96, 3.23], [3.68, 2.62, 2.85], [5.2, 9.16, 0.3], [6.92, 1.58, 3.43], [9.34, 0.62, 9.13], [10.13, 5.72, 8.16], [1.55, 3.9, 4.04], [3.96, 10.16, 7.74], [3.04, 1.65, 0.19], [0.47, 1.31, 10.7], [7.26, 9.93, 9.26], [3.99, 4.73, 4.72], [0.69, 8.36, 3.41], [5.3, 3.31, 10.31], [8.41, 7.47, 2.68], [1.03, 5.66, 10.11], [9.37, 7.6, 5.41], [10.63, 3.71, 0.39], [8.34, 5.23, 10.72], [1.6, 9.41, 6.24], [10.54, 2.26, 6.94], [5.59, 7.97, 8.44], [8.78, 2.52, 2.17], [6.58, 1.41, 0.76], [8.16, 7.25, 7.74], [0.5, 4.49, 6.44], [2.35, 6.49, 3.43], [3.26, 9.45, 4.24], [1.19, 0.38, 8.26], [2.81, 6.1, 8.25], [4.56, 0.45, 2.04], [3.43, 3.96, 0.86], [1.6, 7.65, 0.73], [9.82, 9.3, 8.21], [9.53, 7.49, 10.13], [3.14, 8.96, 9.65], [7.88, 8.65, 0.45], [9.81, 3.44, 8.99], [4.36, 1.32, 5.11], [7.07, 10.03, 2.57], [1.42, 3.06, 9.34], [5.22, 2.31, 7.53], [1.41, 4.83, 1.76], [8.85, 4.84, 5.52], [7.66, 4.6, 7.73], [7.43, 2.34, 8.92], [10.29, 6.18, 1.12], [3.83, 6.49, 10.74], [4.51, 5.62, 2.46], [10.6, 5.84, 3.61], [6.3, 3.36, 4.96], [1.66, 1.11, 4.73], [6.0, 5.54, 9.4], [1.86, 10.63, 2.19], [8.66, 4.75, 2.74], [5.99, 3.64, 1.86], [9.83, 0.11, 2.63], [5.1, 4.77, 7.16], [1.06, 6.95, 6.07], [10.28, 2.79, 4.38], [3.58, 7.08, 5.54], [1.11, 8.15, 8.56], [5.33, 0.48, 9.69], [6.79, 5.57, 3.87], [6.52, 6.67, 1.08]], "Ta": [[5.02, 9.56, 9.28], [0.34, 0.25, 1.45], [0.94, 2.65, 5.4], [3.03, 4.46, 2.85], [8.49, 6.85, 0.8], [8.03, 0.72, 2.16], [10.85, 1.68, 8.88], [9.67, 4.16, 7.08], [7.21, 0.81, 9.94], [2.12, 9.74, 7.99], [2.06, 8.13, 4.8], [6.25, 8.61, 1.7], [10.16, 5.09, 10.12], [4.67, 2.96, 5.87], [2.3, 7.07, 9.87], [1.65, 3.05, 0.23], [8.82, 6.3, 4.19], [9.21, 9.46, 9.99], [6.09, 3.69, 8.57], [5.12, 6.42, 4.31], [7.21, 3.5, 3.25], [0.87, 6.87, 2.24], [4.64, 2.06, 1.12], [6.53, 6.48, 7.66]], "Zr": [[5.2, 5.21, 0.36], [3.29, 0.39, 3.64], [10.2, 7.62, 7.27], [10.54, 3.81, 2.66], [2.48, 5.44, 6.47]]}}, "density": {"method": "The volume that VASP's r²SCAN+rVV10 gave after the learned potential's quench.", "known_error": "It was 4% from the measured density (root mean square) in 45 oxide glasses and dense films.", "g_per_cm3": 7.49}, "thermal_conductivity": {"method": "Calculated by the harmonic theory of Allen and Feldman, in r²SCAN+rVV10 without spin, by our plane-wave PAW DFT code. That relaxed the cell's atoms again at its volume, to 0.003 eV/Å, and found its force constants by perturbation theory, at 500 eV and Γ. They were interpolated to 4×4×4 wavevectors, with the long-ranged forces of the Born charges. A mode's diffusivity sums its couplings to the others by the heat flux, and we gave that sum's delta function a Gaussian's standard deviation of 1.2 meV, which is four spacings of the lower half of the modes. The modes have Bose–Einstein statistics, and the structure is frozen at every temperature. Anharmonicity, the long free paths of sound waves, any electrons' heat and a film's interfaces are left out.", "known_error": "It usually reads low, and it failed its check on films. For about 55 bulk oxide glasses at room temperature, it gave a median 0.8 of the measured value, and 0.65 to 1.1 for eight in ten. About a quarter of those were measured as diffusivities, which we multiplied by our own heat capacities. For 19 oxide and nitride films the median was 0.8 too, but that range was 0.5 to 1.6, and it predicted the changes between one laboratory's films no better than assuming none. In–Zn and In–Ga–Zn oxides read 0.45 to 0.75, and no oxide of Hf or Zr could be checked. Other temperatures are nearly unchecked, and the cold values can be much lower still, as Si₃N₄'s was at 100 K.", "at_300_k_w_per_m_k": 0.696, "along_x_y_and_z_at_300_k_w_per_m_k": [0.719, 0.624, 0.745], "by_temperature_w_per_m_k": {"100 K": 0.334, "150 K": 0.464, "200 K": 0.564, "250 K": 0.64, "300 K": 0.696, "400 K": 0.77, "500 K": 0.813, "600 K": 0.839}}, "dielectric_response": {"method": "Perturbation theory in r²SCAN+rVV10 by our DFT code, on a shifted 2×2×2 mesh, with the ions' part from the harmonic modes at Γ. One soft mode can dominate that part in a cell.", "known_error": "These weren't themselves checked against measurements. In 356 oxide cells both constants were a median 2% above those of a method in VASP, whose static constant erred by about 25% against measured oxides. That one was 1.6 to 1.8 times too high for five of nine films with much La or Zr, and only 0.4 to 0.6 of the four highest measured constants, those of Nb₂O₅, SrTa₂O₆, LaLuO₃ and a bismuth borate.", "electronic_dielectric_constant": 4.45, "static_dielectric_constant": 20.5, "mean_born_charges_e": {"O": -2.47, "Ta": 6.05, "Zr": 5.51}}, "run_times": ["r²SCAN+rVV10 relaxation, perturbation theory with a field and Allen–Feldman sums in our DFT code (99 atoms): 540 s on 16 vCPUs (AMD EPYC)."]}